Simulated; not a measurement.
{"formula": "SrPdIn4", "space_group": "Cmcm", "property": "dilute substitutional solute", "of": {"solute": "Cu"}, "method": {"name": "r²SCAN supercell, relaxed in a fixed cell and corrected for its strain", "program": "dft", "known_error": "In pure non-magnetic metals, plain r²SCAN missed 22 measured heats of solution by 0.13 eV on average and up to 0.5, 32 changes of volume by 0.6 Å³ and up to 3.8, with transition metals' the worst, and 18 bindings with a vacancy by 0.07 eV and up to 0.2, and all three heats at saturation were 0.3 to 0.7 eV too high; no compound was checked."}, "notes": ["One atom of Cu took the place of one of Pd or In or Sr in a supercell of 48 atoms that repeats every 11.0 Å, and the atoms were relaxed in the fixed cell. Each of five unlike sites was calculated.", "An element's sites are numbered in the order in which the structure lists them."], "structure": {"cell": {"a": 4.583, "b": 17.196, "c": 7.516}, "sites": [["Sr", "4c", 0, 0.3766, 0.25], ["Pd", "4c", 0, 0.7251, 0.25], ["In", "4a", 0, 0, 0], ["In", "4c", 0, 0.5697, 0.25], ["In", "8f", 0, 0.1851, 0.0511]], "relaxed_in": "r²SCAN", "starting_structure": "a calculated one from the Materials Project"}, "values": {"replaces": "Pd", "heat_of_solution_from_its_element_eV": 0.04, "chemical_potential_of_the_replaced_atom_for_that_heat_from_its_element_eV": -1.14, "heat_of_solution_at_saturation_eV": 0.06, "change_of_volume_Å3_per_solute_atom": -2.1}, "ground_state": {"method": "r²SCAN", "program": "dft", "energy_above_hull_meV_per_atom": 2, "magnetic_order": "none"}, "notes_on_the_results": {"notes": ["Its heat of solution on Pd is 0.04 eV, counted from fcc Cu (space group Fm-3m). That is for the growth of the host that favours the solute most, with a chemical potential, counted from the element at 0 K, of −1.14 eV for Pd, in equilibrium with solid Pd₂In₃ from the Materials Project and solid Pd₃In₇ from the Materials Project. The heat would be 0.91 eV on In2, 0.96 eV on In1, 0.98 eV on In3 and 1.72 eV on Sr, in the growth that favours each. At saturation the heat on Pd is 0.06 eV, with chemical potentials, counted from the elements at 0 K, of −0.02 eV for Cu and −1.14 eV for Pd, in equilibrium with solid Pd₂In₃ from the Materials Project, solid Pd₃In₇ from the Materials Project, solid SrIn₂ from the Materials Project and solid SrCu₇In₆ from the Materials Project. The higher the heat at saturation, the less dissolves.", "With the Cu on Pd, relaxing moves the nearest atoms: 7 In by 0.03 Å inwards on average. The Cu ends 0.04 Å off the site, and as nearest neighbours has 7 In at 2.65 to 2.82 Å. By the cell's stress and the host's bulk modulus, each atom of Cu would shrink the crystal by 2.1 Å³, or 8% of a mean atom's volume. The Cu has next to no moment.", "On In2 the Cu would change the volume by −11.1 Å³, and has 1 Pd at 2.63 Å and 4 In at 2.93 Å. On In1 it would change the volume by −11.5 Å³, and has 8 In at 2.91 to 3.76 Å and 4 Sr at 3.67 Å. On In3 it would change the volume by −8.1 Å³, and has 3 Pd at 2.67 to 2.75 Å, 6 In at 2.74 to 3.63 Å and 3 Sr at 3.24 to 3.48 Å. On Sr it would change the volume by −10.4 Å³, ends 1.18 Å off the site, and has 2 Pd at 2.67 Å and 6 In at 2.69 to 3.08 Å.", "No site between the atoms was calculated. Each cell was relaxed again after the Cu had been pushed 0.3 Å off its place, so that no symmetry could hold it. That gained no more than 0.02 eV. A lower form may still have been missed. Zero-point motion and the entropy of vibrations are left out."]}, "run_times": {"this_property": ["Choice of a supercell: 3 s on 16 vCPUs (AMD EPYC).", "r²SCAN single point (12 atoms, 560 k-points): 5.7 min on 4 vCPUs (AMD EPYC).", "r²SCAN single point, 12 runs: from 41 s (12 atoms, 560 k-points) to 6.9 min (48 atoms, 140 k-points) on 16 vCPUs, summing to 33 min.", "r²SCAN relaxation in a fixed cell, 15 runs (48 atoms, 18 k-points): from 26 s (4 steps) to 3.2 min (6 steps) on 16 vCPUs, summing to 18 min.", "Together these used 14 vCPU-hours.", "Its runs, timed or not, include those on the perfect crystal, but not any shared ones behind its elements' energies and its competing phases."]}}